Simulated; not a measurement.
{"formula": "Cu2Cd3Cl8", "space_group": "C2/m", "property": "electric field gradients and quadrupole couplings", "method": {"name": "r²SCAN+rVV10", "program": "dft", "known_error": "In our tests on 74 crystals, 83 quadrupole couplings of various elements lay typically 10% from the measured ones, and within 25% four times in five, though small ones can be far off."}, "notes": ["The gradients are for atoms at rest. Vzz is the tensor's principal value of largest size. A coupling is the size of eQVzz/h, for the isotope's tabulated quadrupole moment Q (Stone, IAEA, INDC(NDS)-0833, 2021). A site's number counts its element's sites in the structure's order.", "The remaining notes are on the crystal's structure and ground state.", "r²SCAN binds monovalent Cu in halides too weakly against divalent Cu and the metal, by 0.3 to 0.5 eV for each Cu atom in our tests against measurement. So it makes the real CuCl, CuBr and CuI unstable, and halides with less Cu too stable.", "r²SCAN+rVV10 puts Cu's and Ag's filled d levels too high, so such a compound's gap is typically 1 to 2 eV too narrow, and can close."], "caution": "Some of these results are doubtful; see the notes after them.", "values": {"sites": {"Cu": {"Vzz_1e21_V_per_m2": 9.4, "asymmetry": 0.01, "Vzz_axis": "at 86° to its shortest bond (to Cl)", "isotope": "63Cu", "quadrupole_coupling_size_MHz": 50.0, "highest_NQR_line_MHz": 25.0}, "Cd1": {"Vzz_1e21_V_per_m2": 1.69, "asymmetry": 0.43}, "Cd2": {"Vzz_1e21_V_per_m2": 1.19, "asymmetry": 0.91}, "Cl1": {"Vzz_1e21_V_per_m2": -0.88, "asymmetry": 0.15, "isotope": "35Cl", "quadrupole_coupling_size_MHz": 1.74, "highest_NQR_line_MHz": 0.873}, "Cl2": {"Vzz_1e21_V_per_m2": -6.33, "asymmetry": 0.79, "isotope": "35Cl", "quadrupole_coupling_size_MHz": 12.5, "highest_NQR_line_MHz": 6.87}, "Cl3": {"Vzz_1e21_V_per_m2": -6.62, "asymmetry": 0.7, "isotope": "35Cl", "quadrupole_coupling_size_MHz": 13.1, "highest_NQR_line_MHz": 7.05}}}, "structure": {"cell": {"a": 12.49, "b": 7.635, "c": 6.601, "beta": 110.73}, "sites": [["Cu", "4i", 0.3863, 0, 0.923], ["Cd", "2a", 0, 0, 0], ["Cd", "4h", 0, 0.2542, 0.5], ["Cl", "4i", 0.1248, 0, 0.7488], ["Cl", "4i", 0.3726, 0, 0.2542], ["Cl", "8j", 0.1251, 0.245, 0.2539]], "relaxed_in": "r²SCAN+rVV10", "starting_structure": "a calculated one from the Alexandria database"}, "ground_state": {"method": "r²SCAN+rVV10", "program": "dft", "energy_above_hull_meV_per_atom": 12, "magnetic_order": "none"}, "notes_on_the_results": {"notes": ["By Löwdin's projections, Cu's d orbitals hold 9.86 electrons, and dxy + dx²−y² − (dxz + dyz)/2 − dz² is +0.02, with z along the axis of Vzz. These counts move charge from anions to cations, so they compare only between sites with like neighbours, and to about 0.03 electron. A positive imbalance makes Vzz more positive, but uneven p orbitals, which aren't counted, often outweigh it.", "Where the asymmetry is near 1, Vzz's sign and axis say little."]}, "run_times": {"this_property": ["r²SCAN+rVV10 single point with electric field gradients (13 atoms, 144 k-points): 11 s on 16 vCPUs (AMD EPYC).", "r²SCAN+rVV10 single point (13 atoms, 144 k-points): 14 s on 16 vCPUs (AMD EPYC).", "Together these used 6.7 vCPU-minutes."]}}